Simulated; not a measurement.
{"formula": "V2P", "space_group": "Pnma", "property": "Raman spectrum", "method": {"name": "harmonic modes at Γ, from force constants by perturbation theory in r²SCAN", "program": "The DFT code, with our own scripts for the modes and their symmetries", "known_error": "In our tests on 8 metals, half of 23 measured Raman lines were met within 2.1%, but three were 13 to 15% off."}, "notes": ["Only a few kinds of bond are examined in naming a mode's motion, so it may also stretch others.", "The lines' areas aren't calculated.", "The k-points can move a metal's low modes far: in our tests a denser mesh raised one by half in one metal, and made a large imaginary one real in another."], "caution": "Some of these results are doubtful; see the notes after them.", "structure": {"cell": {"a": 6.128, "b": 3.264, "c": 7.526}, "sites": [["V", "4c", 0.0425, 0.25, 0.168], ["V", "4c", 0.1393, 0.25, 0.5584], ["P", "4c", 0.251, 0.25, 0.8581]], "relaxed_in": "r²SCAN", "starting_structure": "a calculated one from the Materials Project"}, "values": {"lines_allowed_by_symmetry": 18, "strongest_line_cm-1": null, "strongest_line_percent_of_area": null, "strongest_line_efficiency_1e-9_per_cm_per_sr": null, "total_efficiency_1e-9_per_cm_per_sr": null, "lines": [{"frequency_cm-1": 145, "symmetry": "Ag", "kinetic_energy_and_motion": "V 76%, P 24%"}, {"frequency_cm-1": 167, "symmetry": "B2g", "kinetic_energy_and_motion": "V 99%"}, {"frequency_cm-1": 178, "symmetry": "Ag", "kinetic_energy_and_motion": "V 84%, P 16%"}, {"frequency_cm-1": 184, "symmetry": "B1g", "kinetic_energy_and_motion": "V 73%, P 27%"}, {"frequency_cm-1": 205, "symmetry": "B2g", "kinetic_energy_and_motion": "V 96%"}, {"frequency_cm-1": 206, "symmetry": "B3g", "kinetic_energy_and_motion": "V 94%"}, {"frequency_cm-1": 236, "symmetry": "B3g", "kinetic_energy_and_motion": "V 76%, P 24%"}, {"frequency_cm-1": 239, "symmetry": "Ag", "kinetic_energy_and_motion": "V 66%, P 34%"}, {"frequency_cm-1": 253, "symmetry": "B1g", "kinetic_energy_and_motion": "V 93%"}, {"frequency_cm-1": 263, "symmetry": "B2g", "kinetic_energy_and_motion": "P 50%, V 50%"}, {"frequency_cm-1": 277, "symmetry": "Ag", "kinetic_energy_and_motion": "V 86%"}, {"frequency_cm-1": 355, "symmetry": "B2g", "kinetic_energy_and_motion": "V 99%"}, {"frequency_cm-1": 360, "symmetry": "Ag", "kinetic_energy_and_motion": "V 50%, P 50%; stretches V–P"}, {"frequency_cm-1": 373, "symmetry": "B2g", "kinetic_energy_and_motion": "V 51%, P 49%; stretches V–P"}, {"frequency_cm-1": 412, "symmetry": "B3g", "kinetic_energy_and_motion": "P 69%, V 31%; stretches V–P"}, {"frequency_cm-1": 415, "symmetry": "B1g", "kinetic_energy_and_motion": "P 66%, V 34%; stretches V–P"}, {"frequency_cm-1": 428, "symmetry": "B2g", "kinetic_energy_and_motion": "P 94%; stretches V–P"}, {"frequency_cm-1": 508, "symmetry": "Ag", "kinetic_energy_and_motion": "P 62%, V 38%; stretches V–P"}], "optical_modes_by_where_symmetry_allows_them": {"Raman": "6Ag + 3B1g + 6B2g + 3B3g", "infrared": "5B1u + 2B2u + 5B3u", "neither Raman nor infrared": "3Au"}}, "ground_state": {"method": "r²SCAN", "program": "dft", "energy_above_hull_meV_per_atom": 0, "magnetic_order": "none"}, "notes_on_the_results": {"notes": ["In r²SCAN the crystal has no gap, so any laser would be in resonance.", "A separate calculation of its harmonic spectrum, by frozen waves, found no imaginary mode at its own wavevectors.", "The remaining notes are on the crystal's structure and ground state.", "Learned potentials relaxed some other structures of this formula and put them higher, and DFT didn't calculate them, so one may still be lower."]}, "run_times": {"this_property": ["r²SCAN DFPT Γ-point phonons with their ground state (12 atoms, 600 k-points): 25 min on 16 vCPUs (AMD EPYC)."]}}